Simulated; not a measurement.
{"formula": "LaHfGe", "space_group": "I4/mmm", "property": "plasma frequency and Fermi velocity", "method": {"name": "r²SCAN", "program": "The DFT code and BoltzTraP2 26.3.1", "known_error": "In our tests on 28 metals, its plasma frequencies missed the measured ones by 13% in the median and were mostly too high, most of all in the magnets Fe and FeSn, at 1.7 and 2.6 times the measured."}, "notes": ["BoltzTraP2 interpolated the bands from 335 irreducible k-points. The sums over the Fermi surface are at 300 K, without spin–orbit coupling. The plasma frequency is Drude's, unscreened. All electrons are taken to have one mean free path λ, which isn't calculated. Correlations that make electrons heavier are left out.", "These are the figures of the magnetic order that is given, and can change much with that order.", "The remaining notes are on the crystal's structure and ground state.", "r²SCAN can give a metal moments that are too large, or that the real one lacks, and can choose the wrong order."], "structure": {"cell": {"a": 4.277, "c": 16.809}, "sites": [["La", "4e", 0, 0, 0.1763], ["Hf", "4c", 0, 0.5, 0], ["Ge", "4e", 0, 0, 0.3845]], "relaxed_in": "r²SCAN", "starting_structure": "a calculated one from the Alexandria database"}, "values": {"plasma_frequency_eV": 2.89, "rms_fermi_velocity_1e5_m_per_s": 3.99, "resistivity_times_mean_free_path_1e-16_ohm_m2": 24.8, "lowest_plasma_frequency_eV": 1.72, "highest_plasma_frequency_eV": 3.32, "resistivity_times_mean_free_path_along_best_axis_1e-16_ohm_m2": 18.7, "resistivity_times_mean_free_path_along_worst_axis_1e-16_ohm_m2": 71.0, "spin_polarisation_of_current_percent": 35}, "ground_state": {"method": "r²SCAN", "program": "dft", "energy_above_hull_meV_per_atom": 64, "magnetic_order": "ferromagnetic"}, "notes_on_the_results": {"notes": ["The plasma frequency is 3.32 eV in the ab plane and 1.72 along c, with a root mean square of 2.89.", "The resistivity times λ is 18.7 × 10⁻¹⁶ Ω m² in the ab plane and 71.0 along c, with a harmonic mean of 24.8.", "The mean plasma frequency is 2.37 eV for the majority spin and 1.65 eV for the minority spin, which add in squares. In these sums the two spins have 0.30 and 0.21 states per eV and atom, with root-mean-square velocities of 4.30 and 3.53 × 10⁵ m/s. With one relaxation time, the current's spin polarisation is 35%, in favour of the majority spin."]}, "run_times": {"this_property": ["r²SCAN single point with band energies, 5 runs (6 atoms, 576 k-points, spin-polarised): from 9 s (bands at 60 k-points) to 30 s (bands at 320 k-points) on 16 vCPUs, summing to 1.7 min.", "BoltzTraP2, band interpolation and Boltzmann transport, 3 runs (6 atoms, 10 bands): from 4 s (60 irreducible k-points) to 5 s (157 irreducible k-points) on 4 vCPUs (AMD EPYC), summing to 13 s.", "Together these used 29 vCPU-minutes."]}}